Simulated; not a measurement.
{"material": "amorphous SiO₂/largely crystalline HfO₂ with an oxide layer of 75% Sr and 25% Al", "family": "dipole layers between amorphous silica and largely crystalline hafnia", "design": {"dopant": "Al", "codopant": "Sr", "share": 75}, "added_cations_1e14_per_cm2": {"Al": 1.81, "Sr": 5.44}, "method": "Learned potentials made this structure. NEP89 quenched the two films, and PET-MAD relaxed them, and then, with every mass set to 25 u, melted the middle of the stack at 5000 K, held it at 3200 K for 4.5 ps, cooled it to 1400 K in 9 ps and then to 100 K, and relaxed it. r²SCAN at 500 eV (PAW, Γ point, dipole correction) then relaxed it for up to 12 steps, towards 0.12 eV/Å. Atoms tagged 0 stayed where the potentials put them, and those tagged 2 moved as one body. The undoped stacks' and crystalline oxides' values were calculated beforehand in the DFT code, with the same PAW files. A threshold shift is the vacuum step of a blank, which is the same stack with a layer of HfO₂, less this stack's.", "check_against_measurements": "This method missed its check: for six elements, differences between mean shifts were 0.32 V off, where 0.25 was allowed and predicting no change gives 0.44. That supports a large change's direction, and not its size. The other quantities are unchecked. Measured with Al alone, in other stacks: +40 mV for each 10¹⁴/cm² (Suarez-Segovia et al., IEEE Electron Device Letters), and +0.12 V for 0.56 nm of its oxide (Zheng et al., IEEE Transactions on Electron Devices, 2022). Measured with Sr alone, in other stacks: the most negative of five caps of unknown dose (Kirsch et al., Applied Physics Letters, 2008), whose shifts were 0.25 to 0.6 V in size (Sivasubramani et al., VLSI Symposium 2007).", "limits": "There is no silicon channel, gate metal or fixed charge, and the layer was put at the interface by hand. The potentials have no explicit long-range electrostatics. PET-MAD's energies favour large dipoles more than r²SCAN's do, so it probably exaggerates differences between layers. The slab's free faces can set its gap. The melt's height is fixed by an assumed volume for each oxide, which the added thickness mostly repeats.", "note": "This is one small glass. Its step scatters from glass to glass by 0.6 to 1.2 V, depending on the layer, so only the mean of many is a prediction. A state's shares are as the DFT code divides it among the atoms, and another division would give other shares.", "zero_of_the_shifts": "The blank only adds HfO₂ to HfO₂, which should shift nothing, yet its vacuum step lies 0.26 ± 0.05 V from that of the stack with no layer, for an unknown cause. So the zero of these shifts is unsure by about that much, and those from the blank were mostly more negative than the measured ones.", "threshold_shift_of_all_cells_V": {"mean": -0.864, "standard_error": 0.083, "cells": 128, "mean_from_the_stack_with_no_layer": -0.599}, "r2SCAN": {"vacuum_step_hafnia_less_silica_eV": 0.396, "slab_gap_eV": 3.103, "highest_filled_state_shares": {"Si": 0.0, "O": 0.93, "Hf": 0.05, "Sr": 0.01, "Al": 0.0}, "lowest_empty_state_shares": {"Si": 0.24, "O": 0.67, "Hf": 0.01, "Sr": 0.08, "Al": 0.0}, "threshold_shift_V": -2.418, "largest_force_left_eV_per_angstrom": 0.982, "dopants": {"Al": {"effective_coordination_number": 4.46, "oxygen_bond_angstrom": 1.828, "share_of_its_oxygens_on_Si": 0.12, "share_of_its_oxygens_on_Hf": 0.75}, "Sr": {"effective_coordination_number": 4.45, "oxygen_bond_angstrom": 2.49, "share_of_its_oxygens_on_Si": 0.48, "share_of_its_oxygens_on_Hf": 0.48}}, "Si_O_Si_bridges": 45, "oxygens_on_one_Si": 6, "O_O_bonds": 0}, "structure_from_the_learned_potentials": {"cell_angstrom": [10.5, 10.5, 29.0], "elements": "Si O Si O Si O Si Si O O O Si O Si O O O Si O O O O Si O Si O O O O Si O O O O O O Si Si Si Si Si O O O O O Si O O O O O O O O O Si O O O Si Si O O O Si O Si O O Si Si O O Hf Hf O O Hf O Hf O O O O Hf Hf O Hf O Hf O O Hf O O O O O Hf O Hf O O O O Hf O O O O Hf O O Hf O O Hf Hf O O Hf O Hf Hf O Hf O O O Hf O O O Hf O O O O O O Hf Hf O Sr O O O O O O Al Sr O Sr O Sr O Sr Sr Al", "tags": "01010000111111011111110110011001001011101000011110000010000101001101001012122112212112211222111221112121111122121111221112221212122122122212122211111111111111111", "positions_angstrom": [[3.743, 9.258, 7.301], [7.3, 3.641, 12.739], [0.996, 9.025, 6.46], [2.858, 5.192, 10.834], [5.669, 6.847, 7.467], [3.729, 0.395, 7.515], [1.188, 6.043, 6.14], [9.689, 3.949, 5.909], [8.012, 9.588, 12.173], [3.312, 0.52, 12.447], [7.814, 3.065, 15.361], [8.672, 0.759, 9.29], [1.699, 7.716, 10.405], [1.792, 4.061, 10.654], [6.398, 7.084, 8.892], [4.849, 8.919, 11.731], [1.884, 2.5, 14.353], [6.214, 4.332, 11.727], [0.405, 4.459, 9.826], [8.836, 9.636, 9.638], [5.433, 5.559, 12.417], [1.259, 3.673, 12.135], [3.985, 4.706, 6.262], [8.132, 1.266, 13.546], [0.785, 2.551, 13.218], [5.349, 4.508, 5.336], [6.988, 3.467, 7.17], [8.416, 1.325, 10.831], [0.683, 1.129, 12.387], [10.188, 5.199, 8.575], [9.614, 4.097, 7.536], [1.578, 9.152, 12.648], [8.946, 6.193, 8.859], [3.477, 3.138, 6.5], [1.365, 6.584, 12.903], [4.702, 2.614, 8.582], [7.634, 0.683, 12.133], [4.685, 0.0, 11.684], [4.223, 2.368, 10.094], [4.295, 1.884, 7.197], [8.253, 2.892, 13.858], [2.595, 9.152, 6.152], [4.532, 5.652, 7.512], [8.241, 4.316, 5.204], [0.747, 9.041, 8.07], [2.622, 2.709, 10.156], [1.074, 7.78, 11.947], [7.724, 7.435, 10.905], [10.023, 8.059, 11.564], [8.18, 1.117, 6.165], [0.695, 7.567, 5.793], [9.844, 1.242, 8.175], [0.072, 10.287, 5.972], [0.232, 5.026, 5.323], [1.68, 10.294, 10.304], [2.716, 5.594, 5.737], [6.854, 4.629, 6.018], [5.634, 1.477, 6.385], [7.288, 1.22, 8.576], [6.03, 0.725, 12.272], [9.772, 1.103, 6.523], [8.713, 8.729, 10.992], [5.046, 8.304, 6.965], [3.22, 8.6, 8.694], [7.054, 4.951, 10.411], [7.584, 6.308, 9.742], [6.85, 6.189, 6.528], [1.747, 8.972, 9.365], [0.929, 5.877, 7.751], [10.278, 2.436, 5.725], [1.823, 0.083, 11.944], [7.044, 1.832, 7.08], [6.964, 1.476, 19.903], [3.026, 3.167, 21.784], [5.485, 1.473, 18.348], [1.777, 6.659, 23.37], [5.88, 4.914, 23.794], [9.419, 8.439, 20.126], [2.728, 10.177, 19.662], [0.63, 4.91, 23.796], [1.778, 3.161, 23.37], [4.185, 1.42, 20.074], [8.275, 3.161, 21.784], [6.75, 3.182, 18.017], [6.863, 8.19, 19.66], [9.689, 8.409, 22.266], [7.027, 3.162, 23.37], [1.374, 10.413, 17.997], [2.82, 3.143, 19.644], [0.633, 8.41, 23.79], [4.44, 8.413, 22.266], [5.554, 10.163, 21.98], [4.229, 4.826, 20.143], [5.411, 4.856, 18.406], [1.79, 4.856, 19.408], [0.632, 1.412, 23.793], [8.274, 6.664, 21.783], [9.437, 1.447, 20.194], [1.641, 8.476, 19.673], [5.342, 8.551, 18.351], [3.073, 4.915, 23.742], [8.319, 6.68, 19.678], [0.303, 6.658, 21.98], [4.169, 3.206, 18.093], [6.903, 5.418, 16.939], [4.126, 8.443, 20.123], [8.009, 10.125, 19.689], [1.176, 6.765, 17.981], [0.305, 3.162, 21.98], [3.024, 10.161, 21.782], [9.27, 10.36, 18.109], [9.69, 4.91, 22.267], [0.192, 8.778, 16.099], [8.794, 7.352, 17.785], [0.152, 1.441, 18.572], [9.226, 2.93, 18.025], [8.324, 1.415, 23.742], [1.776, 10.16, 23.367], [0.142, 8.597, 17.968], [1.619, 1.471, 20.007], [4.041, 10.152, 18.116], [9.69, 1.412, 22.266], [5.882, 1.412, 23.795], [7.026, 6.662, 23.369], [8.075, 3.205, 19.701], [3.074, 8.412, 23.74], [2.693, 6.726, 19.547], [3.074, 1.413, 23.735], [6.6, 10.221, 18.238], [8.321, 4.913, 23.738], [4.44, 4.913, 22.267], [9.396, 4.936, 20.128], [8.325, 8.412, 23.742], [8.274, 10.163, 21.785], [0.877, 4.795, 17.392], [5.554, 3.162, 21.981], [3.025, 6.662, 21.783], [5.883, 8.414, 23.793], [6.919, 5.092, 19.698], [0.301, 10.161, 21.98], [4.315, 6.648, 18.198], [4.442, 1.412, 22.264], [7.028, 10.162, 23.371], [5.553, 6.664, 21.979], [4.197, 6.942, 10.467], [5.378, 1.206, 16.384], [5.16, 3.232, 11.12], [6.248, 8.171, 16.554], [9.826, 3.151, 13.624], [1.499, 2.806, 17.782], [4.488, 0.767, 10.26], [7.589, 6.995, 16.466], [6.478, 7.604, 13.333], [8.12, 7.159, 14.82], [2.921, 1.269, 16.202], [1.851, 5.158, 15.786], [2.862, 4.824, 13.682], [9.587, 4.989, 16.55], [7.464, 0.039, 16.041], [10.479, 6.77, 14.974], [8.121, 3.984, 16.832]]}, "structure_after_r2SCAN": {"cell_angstrom": [10.5, 10.5, 29.0], "elements": "Si O Si O Si O Si Si O O O Si O Si O O O Si O O O O Si O Si O O O O Si O O O O O O Si Si Si Si Si O O O O O Si O O O O O O O O O Si O O O Si Si O O O Si O Si O O Si Si O O Hf Hf O O Hf O Hf O O O O Hf Hf O Hf O Hf O O Hf O O O O O Hf O Hf O O O O Hf O O O O Hf O O Hf O O Hf Hf O O Hf O Hf Hf O Hf O O O Hf O O O Hf O O O O O O Hf Hf O Sr O O O O O O Al Sr O Sr O Sr O Sr Sr Al", "tags": "01010000111111011111110110011001001011101000011110000010000101001101001012122112212112211222111221112121111122121111221112221212122122122212122211111111111111111", "positions_angstrom": [[3.743, 9.258, 7.301], [7.197, 3.792, 12.604], [0.996, 9.025, 6.46], [2.877, 5.305, 10.076], [5.669, 6.847, 7.467], [3.729, 0.395, 7.515], [1.188, 6.043, 6.14], [9.689, 3.949, 5.909], [8.062, 9.788, 12.206], [3.29, 0.724, 12.464], [8.011, 3.708, 15.121], [8.679, 0.804, 9.318], [1.64, 7.877, 10.424], [1.88, 4.18, 10.487], [6.398, 7.084, 8.892], [4.804, 9.086, 11.937], [1.562, 2.764, 14.368], [6.101, 4.498, 11.663], [0.361, 4.42, 9.827], [8.911, 9.715, 9.734], [5.321, 5.709, 12.367], [1.61, 4.027, 12.1], [3.985, 4.706, 6.262], [8.207, 1.583, 13.508], [0.786, 2.905, 12.981], [5.349, 4.508, 5.336], [6.988, 3.467, 7.17], [8.4, 1.472, 10.806], [0.752, 1.498, 12.128], [10.188, 5.199, 8.575], [9.614, 4.097, 7.536], [1.43, 9.481, 12.562], [8.946, 6.193, 8.859], [3.477, 3.138, 6.5], [1.62, 6.913, 12.923], [4.702, 2.614, 8.582], [7.674, 0.862, 12.155], [4.71, 0.163, 11.789], [4.217, 2.426, 10.095], [4.295, 1.884, 7.197], [8.303, 3.244, 13.641], [2.595, 9.152, 6.152], [4.532, 5.652, 7.512], [8.241, 4.316, 5.204], [0.747, 9.041, 8.07], [2.612, 2.709, 10.163], [1.101, 8.007, 11.967], [7.751, 7.542, 10.887], [10.006, 8.109, 11.728], [8.18, 1.117, 6.165], [0.695, 7.567, 5.793], [9.844, 1.242, 8.175], [0.072, 10.287, 5.972], [0.232, 5.026, 5.323], [1.783, 10.443, 10.195], [2.716, 5.594, 5.737], [6.854, 4.629, 6.018], [5.634, 1.477, 6.385], [7.288, 1.22, 8.576], [6.066, 0.881, 12.369], [9.772, 1.103, 6.523], [8.714, 8.816, 11.109], [5.046, 8.304, 6.965], [3.22, 8.6, 8.694], [7.0, 5.053, 10.379], [7.601, 6.394, 9.758], [6.85, 6.189, 6.528], [1.765, 9.064, 9.341], [0.929, 5.877, 7.751], [10.278, 2.436, 5.725], [1.831, 0.352, 11.808], [7.044, 1.832, 7.08], [6.819, 2.464, 19.45], [2.902, 4.173, 21.413], [5.315, 2.406, 17.811], [1.653, 7.665, 23.0], [5.756, 5.92, 23.424], [9.326, 9.473, 19.775], [2.647, 11.178, 19.323], [0.506, 5.916, 23.426], [1.654, 4.167, 23.0], [4.053, 2.384, 19.615], [8.151, 4.167, 21.414], [6.609, 4.127, 17.596], [6.748, 9.188, 19.389], [9.565, 9.415, 21.896], [6.903, 4.168, 23.0], [1.283, 11.42, 17.704], [2.696, 4.104, 19.276], [0.509, 9.416, 23.42], [4.316, 9.419, 21.895], [5.43, 11.169, 21.61], [4.13, 5.812, 19.742], [5.204, 5.847, 17.963], [1.612, 5.829, 19.269], [0.508, 2.418, 23.423], [8.15, 7.671, 21.413], [9.271, 2.449, 19.818], [1.53, 9.472, 19.319], [5.227, 9.448, 18.075], [2.949, 5.921, 23.372], [8.219, 7.727, 19.336], [0.179, 7.664, 21.61], [4.029, 4.214, 17.656], [6.499, 6.228, 16.211], [4.0, 9.405, 19.782], [7.882, 11.141, 19.317], [0.823, 7.661, 17.863], [0.181, 4.168, 21.609], [2.9, 11.167, 21.412], [9.171, 11.329, 17.727], [9.566, 5.916, 21.897], [0.612, 9.67, 15.858], [8.658, 8.516, 17.465], [0.058, 2.418, 18.272], [9.167, 3.999, 17.696], [8.2, 2.421, 23.371], [1.652, 11.166, 22.997], [0.093, 9.597, 17.722], [1.486, 2.424, 19.731], [3.898, 10.98, 17.716], [9.566, 2.418, 21.896], [5.758, 2.418, 23.425], [6.902, 7.668, 22.999], [7.918, 4.182, 19.321], [2.95, 9.418, 23.37], [2.519, 7.67, 19.251], [2.95, 2.42, 23.365], [6.447, 11.135, 17.867], [8.197, 5.919, 23.368], [4.316, 5.919, 21.896], [9.298, 5.944, 19.693], [8.201, 9.418, 23.372], [8.15, 11.169, 21.414], [0.301, 5.699, 17.504], [5.43, 4.168, 21.611], [2.901, 7.668, 21.413], [5.759, 9.421, 23.422], [6.838, 6.158, 19.094], [0.177, 11.167, 21.61], [4.069, 7.603, 17.813], [4.318, 2.418, 21.894], [6.904, 11.168, 23.001], [5.429, 7.67, 21.608], [4.152, 7.064, 10.668], [5.201, 1.998, 15.927], [5.088, 3.36, 11.086], [6.115, 8.858, 16.336], [9.794, 3.556, 13.085], [1.309, 3.879, 17.663], [4.555, 0.84, 10.319], [7.632, 7.698, 16.233], [6.025, 7.723, 13.74], [8.074, 8.218, 14.627], [2.616, 1.014, 15.665], [1.213, 5.883, 15.814], [2.628, 5.015, 14.294], [8.998, 6.161, 16.409], [7.411, 0.47, 15.721], [10.416, 7.669, 14.818], [7.82, 4.843, 16.42]]}, "run_times": ["melt and quench of 2 cells with the learned potential PET-MAD, 64 runs (161 atoms): 2,512 to 5,317 s each on 4 vCPUs (AMD EPYC, Intel Xeon).", "r²SCAN relaxation, 128 runs (161 atoms): 124 to 1,238 s each on 16 vCPUs (AMD EPYC, Intel Xeon).", "HSE06 single point, 4 runs (161 atoms): 548 to 778 s each on 16 vCPUs (AMD EPYC, Intel Xeon)."]}